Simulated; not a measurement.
{"formula": "TiSi2O6", "space_group": "Pbca", "property": "relaxed structure and formation energy", "method": {"name": "r²SCAN", "program": "dft", "known_error": "On oxides and halides in our tests, it missed measured formation enthalpies by 0.07 eV per atom and volumes by 1% on average. Its competing phases and elements may have used any of our builds. Put on one zero, their energies agreed within 0.13 meV per atom in nine of ten, but about one magnetic run in fifty ended in another state."}, "notes": ["The hull is built from a list of measured and predicted phases of these elements, in the same method. Most of those were relaxed by a learned potential and then loosely by DFT, which in a few left the potential's cell as it was.", "In our tests the cohesive energies of 22 transition metals missed by 0.4 eV per atom on average, and a compound carries its elements' errors in proportion.", "A label such as Si1 counts that element's sites, in the structure's order.", "The formation energy is relative to ω-Ti (lower in r²SCAN than its usual form), diamond Si and O₂ molecules.", "In a wide-gap oxide of Ti, V, Nb, Ta, Mo or W, the gap in r²SCAN is typically 0 to 15% below the measured edge of absorption, by our tests."], "caution": "Some of these results are doubtful; see the notes after them.", "values": {"formation_energy_eV_per_atom": -3.066, "energy_above_hull_meV_per_atom": 57, "cohesive_energy_eV_per_atom": 6.52, "band_gap_eV": 4.66, "gap_is_direct": true, "least_direct_gap_eV": 4.66, "density_g_per_cm3": 2.62, "volume_Å3_per_atom": 14.11, "magnetic_order": "none", "dimensions_of_bonding": 3, "is_polar": false, "nearest_neighbours_Å": {"Si–O": 1.62, "Ti–O": 1.8}, "neighbours": {"Ti": "4 O (3 at 1.80 and 1 at 1.82 Å) [TiO₄ tetrahedron]", "Si1 and Si2": "4 O at 1.62 to 1.63 Å [SiO₄ tetrahedron, angles 106 to 113°]", "O1 and O4": "2 Si at 1.62 to 1.63 Å (134 to 136° apart)", "O2, O3, O5 and O6": "1 Si at 1.62 Å and 1 Ti at 1.80 to 1.82 Å (Si–O–Ti 137 to 156°)"}, "shortest_distances_of_other_pairs_Å": {"Si–Si": 2.99, "Ti–Si": 3.2}, "lowest_mixture_of_other_formulas": [{"formula": "SiO2", "space_group": "P3_221", "share_of_atoms": 0.667, "formation_energy_eV_per_atom": -3.021, "structure_is_from": "the Materials Project"}, {"formula": "TiO2", "space_group": "I4_1/amd", "share_of_atoms": 0.333, "formation_energy_eV_per_atom": -3.326, "structure_is_from": "the Materials Project"}], "energy_above_that_mixture_meV_per_atom": 57}, "structure": {"cell": {"a": 4.831, "b": 18.908, "c": 11.119}, "sites": [["Ti", "8c", 0.0188, 0.1257, 0.0108], ["Si", "8c", 0.1526, 0.7401, 0.8309], ["Si", "8c", 0.2815, 0.5074, 0.6705], ["O", "8c", 0.1071, 0.5124, 0.7954], ["O", "8c", 0.1912, 0.6839, 0.3964], ["O", "8c", 0.2023, 0.5724, 0.5829], ["O", "8c", 0.1707, 0.2331, 0.7071], ["O", "8c", 0.2442, 0.6779, 0.9221], ["O", "8c", 0.2181, 0.0672, 0.1051]], "relaxed_in": "r²SCAN", "before_relaxation": {"source": "a calculated one from the Materials Project", "space_group": "Pbca", "cell": {"a": 5.092, "b": 18.677, "c": 10.892}, "sites": [["Ti", "8c", 0.0595, 0.1264, 0.0431], ["Si", "8c", 0.1245, 0.7234, 0.8301], ["Si", "8c", 0.2362, 0.5262, 0.6719], ["O", "8c", 0.0343, 0.545, 0.7842], ["O", "8c", 0.1271, 0.6912, 0.3657], ["O", "8c", 0.1632, 0.5751, 0.5524], ["O", "8c", 0.1703, 0.2046, 0.7189], ["O", "8c", 0.2027, 0.6761, 0.951], ["O", "8c", 0.2204, 0.0591, 0.1386]]}}, "notes_on_the_results": {"notes": ["DFT reaches this structure both by itself and after a learned potential has taken the relaxation's first steps. No distortion of lower symmetry was looked for, except any that an order of spins or orbitals brings, so the crystal may be unstable against one.", "The crystal's relaxation moved far from the starting structure.", "Through its 4 O, Ti shares corners with 4 Si. Through its 4 O, each Si shares corners with 2 Ti and 2 Si (Si–O–Si 134 to 136°).", "Another structure of this formula, one from the Materials Project in space group C2/c, lies 33 meV per atom below the crystal. That structure has a formation energy of −3.099 eV per atom and 11.7 Å³ per atom, and is listed with 18 atoms in its primitive cell. On its own mesh of k-points, that structure's gap is 3.9 eV in r²SCAN.", "The TiO₂ in the mixture lies 14 meV per atom below its usual form, which is in space group P4_2/mnm (COD 9001681).", "No moments survive from a start with parallel spins.", "The band gap is direct, at Γ."]}, "run_times": {"relaxation_and_ground_state": ["The learned potential PET-MAD, first guess at the structure, which DFT may not use (72 atoms): 43 s on 4 vCPUs (AMD EPYC).", "r²SCAN single point, 3 runs (72 atoms): from 19 s (12 k-points, spin-polarised) to 24 s (42 k-points) on 16 vCPUs (AMD EPYC), summing to 64 s.", "r²SCAN relaxation, 3 runs (72 atoms): from 19 s (12 k-points, 5 steps) to 26 s (12 k-points, 6 steps) on 16 vCPUs (AMD EPYC), summing to 64 s.", "r²SCAN single point with band energies, 2 runs (72 atoms, 12 k-points): 15 s (bands at 4 k-points) and 29 s (bands at 33 k-points) on 16 vCPUs (AMD EPYC).", "Together these used 49 vCPU-minutes."]}}